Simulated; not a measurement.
{"material": "amorphous Al₇₆B₂₄ oxide", "family": "silicate glasses and oxynitrides", "design": {"base": "Al", "second": "B", "second_percent": 24, "third": null, "third_percent": 0, "fourth": null, "fourth_percent": 0, "nitrogen": 0}, "nominal_atomic_percent": {"Al": 30.4, "B": 9.6, "O": 60.0}, "method": "One cell of this glass, which learned potentials quenched from the melt and DFT then relaxed. One cell's values scatter about the glass's. Springs kept the hot anions from pairing. So fast a quench leaves more disorder than a real glass has, and the composition may really crystallise or unmix. VASP then calculated the cells in r²SCAN+rVV10 at one k-point, without spin. A cell counts as relaxed if no force is over 0.15 eV/Å. A learned potential proposes how the ions follow a strain or a field, and directions in which it slides are pinned. That can leave one cell's modulus a fifth too high. The moduli are Voigt's averages, an upper bound. Neighbours are counted within 1.32 times the cation's usual distance to its three nearest anions, and their means are over the cations. The mean bond length averages each kind of bond's median. The formation energy is from the elements' crystals and molecules, whose runs had their own cutoff and k-meshes, with no correction. The electrons' responses are plain r²SCAN's. The spectrum is of independent electrons on a finer mesh, with the empty bands raised by HSE06's shift. Tauc's line is fitted where α is 30,000 to 200,000 per cm, and no gap is given where it ends well below the cells' lowest transitions. The index is at 633 nm, from ε∞ in a finite field, with that spectrum's dispersion.", "check_against_measurements": {"summary": "Against measurements on dense films and bulk glasses of oxides and oxynitrides, this method's mean error, and its root-mean-square error in a change, were: density 1% low and 5% (45 cases); Young's modulus 18% low and 21% (29 cases); index 1% high and 3% (34 cases); dielectric constant κ 3% low and 37% (76 cases); Tauc gap 13% low and 23% (31 cases, and 1 with no value). Over amorphous materials of all sorts, they were 1% high and 2% for 50 bond lengths, and 1% high and 13% for 53 coordination numbers. No formation energy or thermal conductivity was compared.", "properties": {"density": {"bar": "met", "least_change_taken_as_resolved": "12%"}, "Young's modulus": {"bar": "missed, with an error in a change of 21% (23% among films), against a bar of 11% and 64% for predicting no change", "least_change_taken_as_resolved": "26%"}, "refractive index": {"bar": "missed, with an error in a change of 4.1% among films, against a bar of 3.5% and 19% for predicting no change", "least_change_taken_as_resolved": "7%"}, "dielectric constant κ": {"bar": "missed, with an error in a change of 37% (45% among films), against a bar of 15% and 90% for predicting no change", "least_change_taken_as_resolved": "45%"}, "Tauc gap": {"bar": "missed, with an error in a change of 23%, against a bar of 9% and 39% for predicting no change", "least_change_taken_as_resolved": "26%"}, "mean bond length": {"bar": "missed, with an error in a change of 2.7% among films, against a bar of 2% and 22% for predicting no change", "least_change_taken_as_resolved": "4%"}, "mean coordination number": {"bar": "missed, with an error in a change of 13% (15% among films), against a bar of 10% and 69% for predicting no change", "least_change_taken_as_resolved": "17%"}}}, "atoms_in_the_cell": {"Al": 31, "B": 9, "O": 60}, "density_g_per_cm3": 2.85, "youngs_modulus_gpa": 117.761, "mean_coordination": 4.225, "mean_bond_length_angstrom": 1.741, "formation_energy_ev_per_atom": -3.032, "static_dielectric_constant": 6.8, "refractive_index": 1.627, "tauc_gap_ev": 5.921, "bulk_modulus_gpa": 85.469, "shear_modulus_gpa": 46.349, "electronic_dielectric_constant": 2.611, "hse06_gap_between_levels_at_gamma_ev": 5.575, "failures": [], "structure_from_the_learned_potential": {"cubic_cell_side_angstrom": 10.349, "positions_angstrom": {"Al": [[3.459, 0.718, 5.228], [1.155, 5.389, 6.007], [5.521, 0.423, 1.826], [1.912, 0.327, 2.813], [4.185, 7.177, 1.154], [7.305, 2.964, 2.236], [7.951, 2.333, 5.315], [8.474, 6.496, 9.257], [0.923, 0.231, 6.938], [0.28, 2.516, 4.975], [7.428, 0.802, 10.296], [5.704, 7.745, 8.74], [2.801, 3.248, 4.168], [9.289, 5.416, 4.618], [9.851, 1.104, 1.582], [9.085, 6.781, 1.759], [2.501, 4.743, 0.178], [4.346, 6.012, 6.302], [9.679, 8.361, 6.002], [1.92, 0.291, 10.293], [4.07, 2.909, 1.506], [6.995, 7.132, 6.045], [7.329, 8.694, 3.469], [9.769, 4.096, 0.617], [5.046, 3.281, 6.512], [3.231, 1.506, 8.205], [1.292, 6.016, 2.237], [5.724, 0.228, 6.991], [0.863, 2.799, 8.075], [6.505, 4.694, 4.237], [4.727, 8.845, 4.245]], "B": [[3.261, 7.047, 3.891], [4.758, 9.715, 9.636], [0.258, 8.404, 8.859], [5.981, 4.915, 1.527], [1.147, 8.525, 0.904], [9.716, 10.265, 4.308], [7.204, 2.034, 7.609], [9.613, 4.492, 8.188], [3.077, 4.595, 7.884]], "O": [[1.365, 4.019, 4.894], [1.254, 1.272, 1.265], [6.947, 3.137, 6.744], [8.723, 9.211, 4.433], [7.122, 7.431, 9.541], [4.501, 4.545, 7.635], [0.422, 7.53, 1.477], [2.703, 6.283, 1.081], [5.806, 3.545, 1.266], [9.223, 1.297, 4.55], [0.281, 4.444, 7.28], [4.49, 8.263, 10.071], [10.014, 7.272, 9.105], [0.25, 1.876, 6.676], [2.113, 9.308, 1.461], [6.29, 7.916, 4.665], [4.892, 1.719, 7.542], [5.359, 5.909, 0.954], [7.331, 1.917, 8.924], [4.035, 1.249, 2.026], [9.872, 5.763, 2.995], [9.979, 3.558, 9.239], [5.592, 6.955, 7.157], [9.064, 2.851, 1.679], [9.047, 0.346, 0.265], [7.375, 0.933, 6.707], [3.11, 9.906, 3.94], [8.496, 5.17, 8.135], [5.124, 4.784, 5.247], [8.228, 7.969, 6.845], [2.531, 5.307, 8.93], [3.464, 3.934, 2.761], [2.115, 6.382, 3.753], [6.894, 2.931, 3.999], [5.877, 9.627, 3.024], [0.988, 9.015, 9.923], [3.257, 3.184, 0.04], [0.319, 9.022, 7.636], [9.216, 3.674, 5.015], [2.707, 5.523, 6.654], [5.392, 9.466, 8.303], [2.566, 3.179, 7.756], [1.742, 1.742, 4.064], [6.959, 4.985, 2.539], [7.889, 7.879, 2.107], [10.28, 6.602, 5.584], [7.633, 5.748, 5.076], [1.393, 1.196, 8.814], [3.801, 7.361, 5.129], [0.989, 4.584, 1.147], [5.802, 10.285, 0.121], [3.991, 2.453, 5.234], [7.017, 1.344, 1.647], [3.571, 0.207, 9.537], [2.65, 0.48, 6.771], [4.075, 7.609, 2.889], [0.011, 0.018, 2.985], [4.977, 10.126, 5.529], [0.303, 9.818, 5.391], [8.818, 5.584, 0.468]]}}, "structure_relaxed_by_dft": {"cubic_cell_side_angstrom": 10.333, "positions_angstrom": {"Al": [[3.445, 0.722, 5.211], [1.164, 5.389, 5.987], [5.511, 0.414, 1.83], [1.923, 0.319, 2.8], [4.17, 7.168, 1.154], [7.292, 2.955, 2.233], [7.943, 2.327, 5.301], [8.454, 6.487, 9.235], [0.918, 0.238, 6.946], [0.28, 2.512, 4.958], [7.422, 0.798, 10.286], [5.694, 7.736, 8.736], [2.807, 3.251, 4.153], [9.267, 5.408, 4.615], [9.839, 1.094, 1.585], [9.059, 6.768, 1.757], [2.491, 4.735, 0.196], [4.342, 6.009, 6.303], [9.678, 8.349, 5.992], [1.911, 0.286, 10.269], [4.067, 2.89, 1.487], [6.995, 7.124, 6.05], [7.312, 8.678, 3.468], [9.747, 4.086, 0.612], [5.047, 3.285, 6.505], [3.23, 1.513, 8.19], [1.276, 6.005, 2.246], [5.729, 0.226, 6.974], [0.855, 2.805, 8.058], [6.489, 4.693, 4.227], [4.717, 8.83, 4.25]], "B": [[3.256, 7.032, 3.896], [4.75, 9.708, 9.617], [0.267, 8.376, 8.842], [5.962, 4.9, 1.501], [1.153, 8.498, 0.907], [9.711, 10.243, 4.295], [7.191, 2.047, 7.606], [9.588, 4.494, 8.16], [3.076, 4.596, 7.886]], "O": [[1.367, 4.013, 4.878], [1.257, 1.269, 1.26], [6.936, 3.148, 6.735], [8.712, 9.188, 4.421], [7.118, 7.438, 9.535], [4.505, 4.547, 7.635], [0.412, 7.515, 1.485], [2.682, 6.282, 1.09], [5.798, 3.522, 1.243], [9.212, 1.298, 4.525], [0.282, 4.451, 7.262], [4.479, 8.253, 10.058], [10.005, 7.24, 9.087], [0.24, 1.88, 6.661], [2.12, 9.288, 1.458], [6.283, 7.904, 4.673], [4.898, 1.72, 7.533], [5.327, 5.889, 0.927], [7.326, 1.914, 8.92], [4.019, 1.236, 2.022], [9.846, 5.754, 2.994], [9.959, 3.559, 9.221], [5.591, 6.943, 7.157], [9.047, 2.841, 1.674], [9.044, 0.333, 0.26], [7.366, 0.946, 6.687], [3.104, 9.877, 3.936], [8.46, 5.163, 8.109], [5.107, 4.788, 5.235], [8.225, 7.97, 6.845], [2.526, 5.305, 8.935], [3.476, 3.926, 2.742], [2.107, 6.363, 3.761], [6.875, 2.928, 3.994], [5.863, 9.607, 3.029], [0.999, 8.986, 9.903], [3.238, 3.17, 0.032], [0.324, 9.0, 7.622], [9.201, 3.669, 5.005], [2.703, 5.532, 6.656], [5.393, 9.452, 8.287], [2.561, 3.177, 7.739], [1.757, 1.736, 4.059], [6.936, 4.974, 2.525], [7.862, 7.865, 2.103], [10.264, 6.593, 5.573], [7.617, 5.743, 5.071], [1.382, 1.192, 8.787], [3.794, 7.361, 5.135], [0.981, 4.565, 1.161], [5.788, 10.283, 0.121], [3.99, 2.455, 5.225], [7.012, 1.326, 1.662], [3.558, 0.212, 9.514], [2.646, 0.488, 6.758], [4.073, 7.59, 2.891], [0.03, 0.007, 2.976], [4.964, 10.117, 5.521], [0.308, 9.811, 5.39], [8.798, 5.573, 0.461]]}}, "run_times": ["melt and quench on the learned potential PET-MAD-S 1.6 (with VASP's single points, to correct its pressure), 4 runs (100 atoms): 2,738 to 7,703 s each on 4 vCPUs (AMD EPYC, Intel Xeon).", "r²SCAN+rVV10 relaxation in VASP, 6 runs (100 atoms): 159 to 470 s each on 16 vCPUs (AMD EPYC, Intel Xeon).", "r²SCAN response to a field in VASP, 4 runs (100 atoms): 382 to 1,039 s each on 16 vCPUs (AMD EPYC, Intel Xeon).", "r²SCAN+rVV10 force constants in VASP, 4 runs (100 atoms): 340 to 530 s each on 16 vCPUs (AMD EPYC, Intel Xeon).", "r²SCAN+rVV10 elastic constants in VASP, 6 runs (100 atoms): 475 to 776 s each on 16 vCPUs (AMD EPYC, Intel Xeon).", "HSE06 levels in VASP, 4 runs (100 atoms): 84 to 142 s each on 16 vCPUs (AMD EPYC, Intel Xeon).", "r²SCAN optical spectrum in VASP, 4 runs (100 atoms): 263 to 545 s each on 16 vCPUs (AMD EPYC, Intel Xeon).", "melt and quench on the learned potential PET-MAD-S 1.6, 2 runs (100 atoms): 7,565 to 7,659 s each on 4 vCPUs (AMD EPYC)."]}